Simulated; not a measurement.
{"formula": "K3Na3ScCl8", "space_group": "R-3m", "property": "magnetic ground state among collinear orders", "method": {"name": "r²SCAN+rVV10", "program": "dft", "known_error": "On insulators without a U in our tests, it told rightly whether a magnet has a net moment or is an antiferromagnet in 124 of 135, missed measured ordered moments by 0.4 μB on average, and gave an order to 9 of 22 that really have none. Its competing phases and elements may have used any of our builds. Put on one zero, their energies agreed within 0.13 meV per atom in nine of ten, but about one magnetic run in fifty ended in another state."}, "notes": ["The moments are spins alone, and a site's is that within a sphere whose radius is about 0.4 of its atom's shortest bond.", "Without a U, the gap in r²SCAN+rVV10 of a compound with moments on an open d shell can be several times too narrow."], "caution": "Some of these results are doubtful; see the notes after them.", "values": {"magnetic_order": "antiferromagnetic", "kind_of_order_is_decided_in_this_method": false, "net_moment_μB_per_formula_unit": 0.0, "site_moments_μB": {"Sc": [0.66, -0.66]}, "list_of_orders": [{"order": "the ground state's order (spins opposed in 2/3 of the Sc–Sc pairs at 8.14 Å and 2/3 at 8.43 Å)", "energy_meV_per_magnetic_atom": -0.3}, {"order": "spins opposed in 2/3 of the Sc–Sc pairs at 8.14 Å and 1/3 at 8.43 Å", "energy_meV_per_magnetic_atom": -0.3}, {"order": "spins opposed in none of the Sc–Sc pairs at 8.14 Å and all at 8.43 Å", "energy_meV_per_magnetic_atom": -0.1}, {"order": "parallel spins", "energy_meV_per_magnetic_atom": 0}]}, "structure": {"cell": {"a": 8.141, "c": 20.988}, "sites": [["K", "9d", 0.5, 0, 0.5], ["Na", "9e", 0.5, 0, 0], ["Sc", "3a", 0, 0, 0], ["Cl", "6c", 0, 0, 0.2597], ["Cl", "18h", 0.1576, 0.8424, 0.0678]], "relaxed_in": "r²SCAN+rVV10", "starting_structure": "a calculated one from the Alexandria database"}, "ground_state": {"method": "r²SCAN+rVV10", "program": "dft", "energy_above_hull_meV_per_atom": 51}, "notes_on_the_results": {"notes": ["By their coarse meshes of k-points, the list's energies can be several meV off.", "The magnetic order is undecided, since the lowest states are too close to rank with confidence. One of them has a net moment of 1.0 μB per formula unit, and the values are for another. Spins are opposed in 2/3 of the Sc–Sc pairs at 8.14 Å and in 2/3 at 8.43 Å. The spins form alternating (012) layers, 5.9 Å apart. With its spins parallel, the net moment is 1.00 μB per formula unit, which counts the spin outside the spheres too. The spins lie 8.1 Å or more apart and hardly couple, so they would be paramagnetic at all but the lowest temperatures.", "This is the lowest state found from five collinear starts. The list's distances and energies, per Sc, are from rougher runs with fewer k-points, on the structure relaxed from parallel spins. With the full k-points, and relaxed only where that promised a gain, this state lies 0.3 meV per Sc below parallel spins. Relaxing this order promised next to no gain, so its structure is the one to which the parallel start relaxed. In the rougher runs, an opposed order at −0.1 meV per Sc has a gap in r²SCAN+rVV10 that is 0.06 eV wider than parallel spins'. The list leaves out the state without moments, which lies at +476."]}}